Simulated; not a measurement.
{"property": "formation energy and charge levels of a defect in a 2D semiconductor or insulator", "host": "monolayer MoSe₂ (2H)", "formula": "MoSe2", "defect": "As on a site of Se", "symbol": "As_Se", "series": ["Atoms on a site of Se, in monolayer MoSe₂, with what is put in changing", "Monolayers with As on the site of an anion, with the host changing"], "method": "Plane-wave PAW DFT in our DFT code, on a free-standing monolayer that repeats only in its plane, with no symmetry and no vibrations. r²SCAN+rVV10 made 55 rough relaxations in a cell of 48 sites at one k-point, from different sites, remade bonds, random moves and net spins, and from the lowest neutral shapes among 120 relaxations in the learned potential PET-MAD and in another. r²SCAN+rVV10 relaxed the lowest few at each charge in the main cell of 108 sites at Γ, and HSE06, which has no dispersion here, relaxed the lowest few of those, and each charge's shape at the next. r²SCAN+rVV10 also tried HSE06's lowest. rev-vdW-DF2 relaxed only r²SCAN+rVV10's lowest, or failing that HSE06's. Each of these three functionals has its own lattice, which is held. Forces were brought under 0.025 eV/Å. The charges from −2 to +2 were tried. The screened hybrid is a single point on HSE06's structure. It is r²SCAN with a share of exact exchange that follows the sheet's calculated screening, from 6% at short range to 100% at long range. Spin–orbit coupling is only in the values that name it, which are single points with any moment along the normal. Each listed charge's lowest state in the main cell was tested by our DFT code's search for lower electronic states. A charged cell is corrected to a lone defect by our own form of the dielectric-slab correction (after Komsa and others, Phys. Rev. X 4, 031044), with r²SCAN+rVV10's static polarisabilities and the far atoms' potentials.", "lab_check_and_known_error": "This kind missed its lab check for levels, sites and ionisation energies, and passed it for the type of doping. The levels were measured by tunnelling in Mo and W dichalcogenides on substrates, while these sheets are free, and are themselves uncertain by 0.1 to 0.35 eV. With spin–orbit shifts added, HSE06's one-electron levels missed 21 measured depths by 0.30 eV on average (14% of the gap, against a mark of 10%), mostly by being shallower, and ordered 87% of clearly different pairs rightly. Its charge transition levels missed 12 by 0.29 eV (15%), the screened hybrid's by 0.27 (14%), and both ordered only 55% rightly. HSE06 had the measured type of doping in 24 of 26 cases, and the site, shape or spin in 10 of 14, some of them measured on thicker crystals, and two hosts' ionisation energies missed by 3% on average. Before doubtful measurements were set aside those were 25 of 29, 10 of 15 and, for three hosts, 6%. No formation energy was checked against a measurement. In r²SCAN+rVV10, and mostly in Mo and W dichalcogenides, a cell about twice as large moved formation energies and levels by 0.02 eV on average (under 1% of the mean energy or gap), though a shallow carrier's can move by 0.2. In that functional VASP repeated 49 formation energies to 0.02 eV on average (0.7% of their mean size), and 99 levels to under 0.01 eV (0.3% of the gap). In 59 cases from across this kind, a search with three times the starts found an HSE06 state that was over 0.1 eV lower (4% of a typical gap) at 10 of 195 charges, by up to 0.85 eV, though at none in a Mo or W dichalcogenide.", "definitions": "A defect counts as named while its guests stay near their sites and no other atom leaves its own by most of a bond. Other defects of the same atoms, such as swaps, weren't searched in full. Charge transition levels are thermodynamic, between the lowest shapes and spins found at each charge, and include the weakly screened energy of charging a sheet in vacuum. Of the band gaps, only the screened hybrid's and G₀W₀'s have that energy too, so a level just beyond another method's edge (a negative depth) can be inside a free sheet's gap. The screened hybrid's depths can be a few tenths of an eV too large, as its gap is mostly wider than G₀W₀'s and lacks spin–orbit coupling. A substrate or a dielectric would narrow the gap, and make donors and acceptors shallower. A carrier spreads over the cell if its mean weight on the outer half of the atoms is over 60% of that on all. A charge that is only such a carrier isn't counted, and a method that doesn't hold a charge has no value for its levels. A defect that is positive at mid-gap acts as a donor, and one that is negative as an acceptor, while a neutral one may still be a deep trap. There two charges are given where a level lies within 0.1 eV, and a neutral defect's spread carrier counts as given up. The screening length is 2π times the in-plane polarisability. One-electron levels are Kohn–Sham eigenvalues above that method's valence band, aligned by the far atoms with no charge correction. They're among the ten bands on either side of the last filled one, less those that spread over the cell. Without spin or spin–orbit coupling each holds two electrons. HSE06's solid reservoirs have r²SCAN+rVV10's cells, which are scaled to its own minimum unless they hold layers, chains or molecules. In a limit that is rich in one of the host's elements, the monolayer sets the other's, and no further compound is considered. A method in which the monolayer is unstable against its elements has no such limits. Heights count from the bent sheet, and nearest atoms are in Å from the defect's middle, with z along the normal. Moments are Hirshfeld's. A small v is a vacancy.", "notes": ["As_Se(+1) has another spin within 0.05 eV in HSE06, so its spin is undecided.", "At the charge +2, HSE06 didn't hold a further hole at the defect.", "At the charge -2, r²SCAN+rVV10 didn't hold a further electron at the defect.", "In the screened hybrid the charge +1 is stable over less than 0.15 eV, which is within the method's error."], "host_values": {"lattice_constants_Å": {"HSE06": [3.281], "r²SCAN+rVV10": [3.304], "rev-vdW-DF2": [3.304]}, "bonds_in_HSE06_Å": {"Mo–Se": [2.51]}, "band_gap_eV": {"HSE06": 1.98, "screened hybrid": 2.44, "r²SCAN+rVV10": 1.57, "rev-vdW-DF2": 1.49, "r²SCAN+rVV10 with spin–orbit coupling": 1.46, "G₀W₀ from r²SCAN, on HSE06's structure": 2.18}, "valence_band_from_the_vacuum_eV": {"HSE06": -5.72, "screened hybrid": -5.99, "r²SCAN+rVV10": -5.58, "rev-vdW-DF2": -5.53, "r²SCAN+rVV10 with spin–orbit coupling": -5.48}, "static_screening_length_in_r²SCAN+rVV10_Å": 49.5, "carriers_trapped_by_the_perfect_sheet": {"about": "In the same cells and methods, the sheet with no defect was searched for a pair of holes or of electrons that traps itself, from joined atoms and broken bonds, and in HSE06 for a single carrier, from a few distortions. A positive depth means that they are lower trapped than in the band, and a negative one that the state is metastable. No barrier to trapping was calculated, and none of this was checked against a measurement.", "states": [{"carriers": "an electron", "structure_in_HSE06": "No bond is made or broken. The largest moment is 0.53 μB, on Mo.", "transition": "(0/-1)", "below_the_conduction_band_eV": {"HSE06": -0.29, "screened hybrid": -0.07}}]}, "formation_energy_eV_per_formula_unit": {"HSE06": -2.31, "r²SCAN+rVV10": -2.05, "rev-vdW-DF2": -1.85}}, "formation_energy_when_neutral_eV": {"from solid As (R-3m) and solid Se (P3_121)": {"HSE06": 1.81, "r²SCAN+rVV10": 1.76, "rev-vdW-DF2": 1.64}, "on the two limits": "They are lower bounds, since a guest's own compounds with the host's elements may form first, which can raise them by several eV.", "Mo-rich, with As from solid As (R-3m)": {"HSE06": 0.66, "r²SCAN+rVV10": 0.74, "rev-vdW-DF2": 0.71}, "Se-rich, with As from solid As (R-3m)": {"HSE06": 1.81, "r²SCAN+rVV10": 1.76, "rev-vdW-DF2": 1.64}}, "charge_with_the_Fermi_level_at_mid_gap": {"HSE06": "-1", "screened hybrid": "-1", "r²SCAN+rVV10": "-1", "rev-vdW-DF2": "-1"}, "charges_stable_within_the_gap": {"HSE06": [0, -1], "screened hybrid": [1, 0, -1]}, "charge_transition_levels": [{"transition": "(+1/0)", "caution": "Some of these results are doubtful; see the notes after them.", "from_the_vacuum_eV": {"HSE06": -5.91, "screened hybrid": -5.88}, "above_the_valence_band_eV": {"HSE06": -0.19, "screened hybrid": 0.1}, "below_the_conduction_band_eV": {"HSE06": 2.16, "screened hybrid": 2.33}, "notes_on_the_results": {"caution": ["The defect overlaps its images, so this value depends on the cell's size."]}}, {"transition": "(0/-1)", "caution": "Some of these results are doubtful; see the notes after them.", "from_the_vacuum_eV": {"HSE06": -5.19, "screened hybrid": -5.17, "r²SCAN+rVV10": -5.15, "rev-vdW-DF2": -5.11, "r²SCAN+rVV10 with spin–orbit coupling": -5.09}, "above_the_valence_band_eV": {"HSE06": 0.54, "screened hybrid": 0.82, "r²SCAN+rVV10": 0.43, "rev-vdW-DF2": 0.42, "r²SCAN+rVV10 with spin–orbit coupling": 0.39}, "below_the_conduction_band_eV": {"HSE06": 1.44, "screened hybrid": 1.62, "r²SCAN+rVV10": 1.14, "rev-vdW-DF2": 1.07, "r²SCAN+rVV10 with spin–orbit coupling": 1.07}, "notes_on_the_results": {"caution": ["In r²SCAN+rVV10 with spin–orbit coupling a carrier spreads over the cell, unlike in HSE06."]}}], "agreement_of_the_methods": "HSE06, r²SCAN+rVV10 and rev-vdW-DF2 agree on the sign of the formation energy from the elements, and span 0.17 eV, or 9% of the largest. HSE06, screened hybrid, r²SCAN+rVV10 and rev-vdW-DF2 agree on its charge at mid-gap. From the vacuum, the 2 functionals' (+1/0) levels span 0.03 eV, or 2% of HSE06's gap. From the vacuum, the 4 functionals' (0/-1) levels span 0.08 eV, or 4% of HSE06's gap.", "states": [{"charge": 1, "method": "HSE06", "net_spin_μB": 2, "structure": "One As lies 0.12 Å outwards from a site of Se, with 3 Mo at 2.56 Å.", "largest_moments_μB": ["Mo 0.20", "Mo 0.20", "Mo 0.20", "As 0.12", "Mo 0.12", "Mo 0.12", "Mo 0.12"], "Bader_charges_e": ["As -0.24"], "one_electron_levels_in_the_gap_eV": {"HSE06": ["0.31 (×2): down, empty, 66% on Mo, 27% on Se, 7% on As"]}, "charge_correction_eV": 0.67, "nearest_atoms": ["As 0.00 0.00 1.74", "Mo 1.59 0.92 -0.05", "Mo 0.00 -1.83 -0.05", "Mo -1.59 0.92 -0.05", "Se -1.63 2.81 1.62", "Se 1.62 -2.82 1.62", "Se 3.25 0.00 1.62", "Se 1.63 2.81 1.62", "Se -3.25 0.00 1.62", "Se -1.62 -2.82 1.62", "Se 0.00 0.00 -1.75"], "next_states_found": [{"higher_by_eV": {"HSE06": 0.04}, "net_spin_μB": 0, "structure": "One As lies 0.09 Å outwards from a site of Se, with 3 Mo at 2.53 and 2.57 (×2) Å."}]}, {"charge": 0, "method": "HSE06", "net_spin_μB": 1, "structure": "One As lies 0.07 Å outwards from a site of Se, with 3 Mo at 2.53 and 2.56 (×2) Å.", "largest_moments_μB": ["Mo 0.21", "Mo 0.20", "Mo 0.08", "Mo 0.08", "As 0.08"], "Bader_charges_e": ["As -0.29"], "one_electron_levels_in_the_gap_eV": {"HSE06": ["0.41: down, empty, 63% on Mo, 27% on Se, 10% on As"], "r²SCAN+rVV10 with spin–orbit coupling": []}, "nearest_atoms": ["As 0.00 0.00 1.70", "Mo 1.61 0.93 -0.02", "Mo -0.06 -1.88 -0.05", "Mo -1.66 0.89 -0.05", "Se -1.64 2.79 1.62", "Se 1.60 -2.82 1.62", "Se 1.62 2.82 1.64", "Se 3.25 0.00 1.64", "Se -1.65 -2.83 1.64", "Se -3.28 -0.02 1.64", "Se -0.01 -0.01 -1.70"]}, {"charge": -1, "method": "HSE06", "net_spin_μB": 0, "structure": "One As lies on a site of Se, with 3 Mo at 2.54 Å.", "Bader_charges_e": ["As -0.34"], "one_electron_levels_in_the_gap_eV": {"HSE06": [], "r²SCAN+rVV10 with spin–orbit coupling": []}, "charge_correction_eV": 0.73, "nearest_atoms": ["As 0.00 0.00 1.67", "Mo 0.00 -1.88 -0.04", "Mo 1.63 0.94 -0.03", "Mo -1.63 0.94 -0.04", "Se 1.63 -2.82 1.63", "Se 3.26 0.00 1.63", "Se -3.26 0.00 1.63", "Se -1.63 -2.82 1.63", "Se -1.63 2.82 1.63", "Se 1.63 2.82 1.63", "Se 0.00 0.00 -1.69"]}], "run_times": ["r²SCAN+rVV10 single point in our DFT code (48 atoms): 16 s on 4 vCPUs (AMD EPYC).", "r²SCAN+rVV10 rough relaxations of the search, up to eight in turn, in our DFT code, 14 runs (48 atoms): 38 to 2,559 s each on 4 vCPUs (AMD EPYC, Intel Xeon).", "relaxations with a learned potential, and not DFT (48 atoms): 7 s on one shared H100.", "relaxations with the learned potential PET-MAD, and not DFT (48 atoms): 68 s on 16 vCPUs (AMD EPYC).", "r²SCAN+rVV10 single point in our DFT code, 4 runs (108 atoms): 37 to 113 s each on 16 vCPUs (AMD EPYC).", "r²SCAN+rVV10 relaxation in our DFT code, 9 runs (108 atoms): 66 to 329 s each on 16 vCPUs (AMD EPYC, AMD EPYC 9755, Intel Xeon).", "HSE06 single point in our DFT code (108 atoms): 18 s on one H200.", "HSE06 relaxation in our DFT code, 3 runs (108 atoms): 212 to 536 s each on 16 vCPUs (AMD EPYC).", "HSE06 relaxation in our DFT code (108 atoms): 39 s on one H100.", "HSE06 relaxation in our DFT code (108 atoms): 15 s on one H200.", "HSE06 search for a lower electronic state in our DFT code, 3 runs (108 atoms): 42 to 51 s each on one H200.", "HSE06 search for a lower electronic state in our DFT code (108 atoms): 123 s on one H100.", "screened hybrid single point in our DFT code (108 atoms): 23 s on one H200.", "screened hybrid single point with a search for a lower electronic state in our DFT code (108 atoms): 105 s on one H200.", "rev-vdW-DF2 single point in our DFT code (108 atoms): 30 s on 16 vCPUs (AMD EPYC).", "rev-vdW-DF2 relaxation with a search for a lower electronic state in our DFT code, 3 runs (108 atoms): 62 to 291 s each on 16 vCPUs (AMD EPYC).", "r²SCAN+rVV10 search for a lower electronic state in our DFT code, 2 runs (108 atoms): 366 to 449 s each on 16 vCPUs (AMD EPYC).", "screened hybrid single point with a search for a lower electronic state in our DFT code, 2 runs (108 atoms): 51 to 124 s each on one H100.", "r²SCAN+rVV10 spin–orbit single point in our DFT code (108 atoms): 14 s on one H200.", "r²SCAN+rVV10 spin–orbit single point with a search for a lower electronic state in our DFT code, 2 runs (108 atoms): 21 to 39 s each on one H200."]}